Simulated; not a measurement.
{"formula": "Fr3CuCl5", "space_group": "I4/mcm", "property": "electric field gradients and quadrupole couplings", "method": {"name": "r²SCAN+rVV10", "program": "dft", "known_error": "In our tests on 74 crystals, none a known magnet or with a U, 83 quadrupole couplings lay typically 10% from the measured ones, but small ones can be far off, and in four salts with nearly degenerate d orbitals Fe's Mössbauer splittings were mostly 1.6 to 3 times too large."}, "notes": ["The gradients are for atoms at rest. Vzz is the tensor's principal value of largest size. A coupling is the size of eQVzz/h, for the isotope's tabulated quadrupole moment Q (Stone, IAEA, INDC(NDS)-0833, 2021). A site's number counts its element's sites in the structure's order.", "We haven't compared a gradient at Fr1 and Fr2 with measurement, so the known error doesn't cover it.", "The gradients are those of the magnetic state, whose order, uneven filling of the orbitals or slight distortion can give a site a gradient or an asymmetry that the structure's symmetry forbids. Where it makes a site's atoms differ, the largest is given. An NQR line leaves out the hyperfine field of that order, which would split it.", "The values leave out spin–orbit coupling.", "The remaining notes are on the crystal's structure and ground state.", "Nearly all the compounds of Fr from which the hull is built are copies of like elements' compounds, so a missing competing phase is likelier than usual.", "r²SCAN binds monovalent Cu in halides too weakly against divalent Cu and the metal, by 0.3 to 0.5 eV for each Cu atom in our tests against measurement. So it makes the real CuCl, CuBr and CuI unstable, and halides with less Cu too stable.", "Without a U, the gap in r²SCAN+rVV10 of a compound with moments on an open d shell can be several times too narrow.", "r²SCAN+rVV10 can choose the wrong magnetic order, or give one to a crystal that really has none."], "caution": "The crystal's structure or ground state is in some doubt; see the notes after the results.", "structure": {"cell": {"a": 9.461, "c": 13.731}, "sites": [["Fr", "4a", 0, 0, 0.25], ["Fr", "8h", 0.161, 0.661, 0], ["Cu", "4b", 0, 0.5, 0.25], ["Cl", "4c", 0, 0, 0], ["Cl", "16l", 0.1449, 0.6449, 0.3307]], "relaxed_in": "r²SCAN+rVV10", "starting_structure": "a guess, made by putting other elements into another crystal's structure, with its cell estimated from like compounds, by learned potentials and a fit to DFT's volumes"}, "values": {"sites": {"Fr1": {"Vzz_1e21_V_per_m2": -15.1, "asymmetry": 0.0}, "Fr2": {"Vzz_1e21_V_per_m2": -13.7, "asymmetry": 0.13}, "Cu": {"Vzz_1e21_V_per_m2": -19.2, "asymmetry": 0.0, "Vzz_axis": "along c", "isotope": "63Cu", "quadrupole_coupling_size_MHz": 102, "highest_NQR_line_MHz": 51.1}, "Cl1": {"Vzz_1e21_V_per_m2": -1.0, "asymmetry": 0.0, "isotope": "35Cl", "quadrupole_coupling_size_MHz": 1.97, "highest_NQR_line_MHz": 0.987}, "Cl2": {"Vzz_1e21_V_per_m2": 11.6, "asymmetry": 0.18, "isotope": "35Cl", "quadrupole_coupling_size_MHz": 22.9, "highest_NQR_line_MHz": 11.5}}}, "ground_state": {"method": "r²SCAN+rVV10", "program": "dft", "energy_above_hull_meV_per_atom": 24, "magnetic_order": "ferromagnetic", "kind_of_order_is_decided_in_this_method": false}, "notes_on_the_results": {"notes": ["By Löwdin's projections, Cu's d orbitals hold 9.39 electrons, and dxy + dx²−y² − (dxz + dyz)/2 − dz² is −0.55, with z along the axis of Vzz. These counts move charge from anions to cations, so they compare only between sites with like neighbours, and to about 0.03 electron. A positive imbalance makes Vzz more positive, but uneven p orbitals, which aren't counted, often outweigh it.", "The remaining notes are on the crystal's structure and ground state.", "The magnetic order is undecided, since the lowest states are too close to rank with confidence.", "The gap depends on the order: in r²SCAN+rVV10 and on the same k-points, another state, with opposed spins and no net moment, has a gap that is 0.10 eV wider."]}, "run_times": {"this_property": ["r²SCAN+rVV10 single point with electric field gradients (18 atoms, 75 k-points, spin-polarised): 57 s on 16 vCPUs (Intel Xeon).", "r²SCAN+rVV10 single point (18 atoms, 75 k-points, spin-polarised): 2.0 min on 16 vCPUs (Intel Xeon).", "Together these used 47 vCPU-minutes."]}}